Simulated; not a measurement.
{"material": "amorphous Ba₀.₈Ga₀.₂O₀.₈N₀.₂ on 3C-SiC", "family": "amorphous insulators on silicon, germanium and other cubic channels", "design": {"channel": "3C-SiC", "host": "Ba", "guest": "Ga", "share": 0.2, "nitrogen": 0.2}, "what": "one periodic stack of amorphous Ba₀.₈Ga₀.₂O₀.₈N₀.₂ and 3C-SiC(001), with two interfaces", "formula": "Ba32Ga8C60N12O46Si70", "method": "A stack is periodic, with two abrupt interfaces on 3C-SiC(001), and has no native oxide, interlayer, hydrogen or fixed charge. Both of the channel's faces end in Si. The insulator has just enough extra anions to take the electrons of the faces' cut bonds. The insulator was melted and quenched between the faces by the learned potential PET-MAD, with every mass set to 25 u, under restraints that keep the channel whole, its back bonds free of anions, the anions apart and the film unpolarised. Then r²SCAN relaxed it for up to about eight steps at one k-point, with the channel's inner planes held, and lined up the two sides by the potentials at their atoms. The insulator's edges are medians over 5 cells of the glass alone, which PET-MAD quenched and r²SCAN relaxed. They are from PBE0 with 1/ε∞ of exact exchange, in one snapshot of PET-MAD's zero-point and 300 K vibrations. The channel's edges are HSE06's at r²SCAN's lattice, with the valence edge raised as spin–orbit coupling raises r²SCAN's. The code is our DFT code, but for the channel's lattice and spin–orbit shift and the glass's ε∞, which are VASP's.", "check_against_measurements": {"summary": "This method failed its check, against internal photoemission from one group on 12 channels and photoemission from seven groups on silicon. Between channels, a change in the insulator's conduction edge over the channel's valence edge was 0.68 eV off (root mean square), where 0.5 was allowed and predicting no change gives 0.70. A change of insulator was 0.69 eV off for electrons, against 0.64, and 0.87 for holes, against 0.92. Without silica, both were about twice as far off as predicting no change. Against internal photoemission, the conduction edges of insulators other than silica lay 0.5 eV too low on silicon, on average, and 0.5 eV too high on germanium. Barriers for holes were 0.7 eV too high on average, and Al₂O₃'s and HfO₂'s on silicon 0.9 to 2.3 eV too high. Nine of the alloy channels weren't compared, SiGe among them. The channel's gap, which the barrier for electrons subtracts, is unchecked, as are the density, the permittivity and the bonds.", "properties": {}}, "caveats": ["The potential feels no long-range field, and it sets where the ions near the interface end up, and so the interface's dipole. Melting eight pairs again in r²SCAN moved their mean barriers by up to 0.7 eV, and the standard errors leave that out.", "A stack has a gap if r²SCAN gives it over 0.3 eV at its one k-point. The others are averaged in, and the mean is unsound if they are the majority.", "By our own rule, a cell is partly crystallised if its cations' strongest Bragg peak is over half a perfect crystal's. Glassy ones have 0.15 to 0.4 of it, and some lie between.", "The hybrid's gaps of these glasses can miss those of real films by about 2 eV either way. Silica's is 9.9 eV against a measured 8.9 (Afanas'ev and Stesmans, 2000)."], "this_stack": {"electron_barrier_ev": 0.903, "hole_barrier_ev": -0.593, "r2scan_gap_at_one_k_point_ev": 1.146}, "mean_of_all_stacks": {"electron_barrier_ev": 0.769, "hole_barrier_ev": -0.463, "percent_with_a_gap": 60.0}, "partly_crystallised": false, "strongest_bragg_peak_of_the_cations": 0.239, "mean_atom_of_the_channel_faces": {"bonds_to_insulator_anions": 2.0, "bonds_to_insulator_cations": 0.0, "bonds_along_the_face": 0.0, "share_with_under_four_bonds": 0.0}, "largest_force_left_ev_angstrom": 0.074, "quench_ps": 13.8, "structure_from_learned_potential": {"lattice_angstrom": [[8.708, 4.354, 0.0], [-4.354, 8.708, 0.0], [0.0, 0.0, 36.743]], "sites_fractional": [["Si", 0.9925, 0.9981, 0.3534], ["Si", 0.2784, 0.0912, 0.3508], ["Si", 0.1965, 0.3996, 0.349], ["Si", 0.4745, 0.4917, 0.3605], ["Si", 0.4027, 0.8003, 0.3557], ["Si", 0.699, 0.8993, 0.3551], ["Si", 0.5623, 0.1927, 0.3618], ["Si", 0.9218, 0.3099, 0.3576], ["Si", 0.8367, 0.6108, 0.3553], ["Si", 0.1248, 0.7088, 0.3543], ["C", 0.2449, 0.2459, 0.3229], ["C", 0.3481, 0.946, 0.3246], ["C", 0.4545, 0.6458, 0.3282], ["C", 0.5442, 0.348, 0.3301], ["C", 0.644, 0.0548, 0.3294], ["C", 0.7565, 0.7506, 0.3267], ["C", 0.858, 0.4522, 0.327], ["C", 0.9459, 0.1535, 0.327], ["C", 0.0527, 0.8524, 0.325], ["C", 0.1538, 0.5549, 0.3235], ["Si", 0.0946, 0.1985, 0.2948], ["Si", 0.1999, 0.8991, 0.2949], ["Si", 0.3053, 0.6012, 0.2957], ["Si", 0.4004, 0.2992, 0.2959], ["Si", 0.4989, 0.0006, 0.2963], ["Si", 0.6032, 0.6969, 0.2973], ["Si", 0.6997, 0.4, 0.2985], ["Si", 0.795, 0.1035, 0.2975], ["Si", 0.9025, 0.8011, 0.2956], ["Si", 0.0024, 0.502, 0.2951], ["C", 0.15, 0.05, 0.2666], ["C", 0.45, 0.15, 0.2666], ["C", 0.35, 0.45, 0.2666], ["C", 0.65, 0.55, 0.2666], ["C", 0.55, 0.85, 0.2666], ["C", 0.85, 0.95, 0.2666], ["C", 0.75, 0.25, 0.2666], ["C", 0.05, 0.35, 0.2666], ["C", 0.95, 0.65, 0.2666], ["C", 0.25, 0.75, 0.2666], ["Si", 0.0, 0.0, 0.237], ["Si", 0.3, 0.1, 0.237], ["Si", 0.2, 0.4, 0.237], ["Si", 0.5, 0.5, 0.237], ["Si", 0.4, 0.8, 0.237], ["Si", 0.7, 0.9, 0.237], ["Si", 0.6, 0.2, 0.237], ["Si", 0.9, 0.3, 0.237], ["Si", 0.8, 0.6, 0.237], ["Si", 0.1, 0.7, 0.237], ["C", 0.25, 0.25, 0.2074], ["C", 0.35, 0.95, 0.2074], ["C", 0.45, 0.65, 0.2074], ["C", 0.55, 0.35, 0.2074], ["C", 0.65, 0.05, 0.2074], ["C", 0.75, 0.75, 0.2074], ["C", 0.85, 0.45, 0.2074], ["C", 0.95, 0.15, 0.2074], ["C", 0.05, 0.85, 0.2074], ["C", 0.15, 0.55, 0.2074], ["Si", 0.1, 0.2, 0.1778], ["Si", 0.2, 0.9, 0.1778], ["Si", 0.3, 0.6, 0.1778], ["Si", 0.4, 0.3, 0.1778], ["Si", 0.5, 1.0, 0.1778], ["Si", 0.6, 0.7, 0.1778], ["Si", 0.7, 0.4, 0.1778], ["Si", 0.8, 0.1, 0.1778], ["Si", 0.9, 0.8, 0.1778], ["Si", 1.0, 0.5, 0.1778], ["C", 0.15, 0.05, 0.1481], ["C", 0.45, 0.15, 0.1481], ["C", 0.35, 0.45, 0.1481], ["C", 0.65, 0.55, 0.1481], ["C", 0.55, 0.85, 0.1481], ["C", 0.85, 0.95, 0.1481], ["C", 0.75, 0.25, 0.1481], ["C", 0.05, 0.35, 0.1481], ["C", 0.95, 0.65, 0.1481], ["C", 0.25, 0.75, 0.1481], ["Si", 0.0, 0.0, 0.1185], ["Si", 0.3, 0.1, 0.1185], ["Si", 0.2, 0.4, 0.1185], ["Si", 0.5, 0.5, 0.1185], ["Si", 0.4, 0.8, 0.1185], ["Si", 0.7, 0.9, 0.1185], ["Si", 0.6, 0.2, 0.1185], ["Si", 0.9, 0.3, 0.1185], ["Si", 0.8, 0.6, 0.1185], ["Si", 0.1, 0.7, 0.1185], ["C", 0.25, 0.25, 0.0889], ["C", 0.35, 0.95, 0.0889], ["C", 0.45, 0.65, 0.0889], ["C", 0.55, 0.35, 0.0889], ["C", 0.65, 0.05, 0.0889], ["C", 0.75, 0.75, 0.0889], ["C", 0.85, 0.45, 0.0889], ["C", 0.95, 0.15, 0.0889], ["C", 0.05, 0.85, 0.0889], ["C", 0.15, 0.55, 0.0889], ["Si", 0.0972, 0.2013, 0.0608], ["Si", 0.1966, 0.8996, 0.0568], ["Si", 0.3025, 0.6027, 0.0577], ["Si", 0.4016, 0.2973, 0.061], ["Si", 0.4993, 0.998, 0.0595], ["Si", 0.5967, 0.7014, 0.0586], ["Si", 0.6991, 0.3997, 0.0608], ["Si", 0.8001, 0.098, 0.0594], ["Si", 0.9029, 0.8032, 0.0574], ["Si", 1.0, 0.5056, 0.0601], ["C", 0.1391, 0.0568, 0.0297], ["C", 0.4496, 0.1497, 0.0313], ["C", 0.3543, 0.4444, 0.0316], ["C", 0.6506, 0.5468, 0.0303], ["C", 0.5462, 0.8511, 0.0278], ["C", 0.849, 0.9533, 0.026], ["C", 0.7469, 0.2502, 0.0314], ["C", 0.0487, 0.3541, 0.0327], ["C", 0.9542, 0.6518, 0.0273], ["C", 0.2526, 0.7489, 0.0231], ["Si", 0.99, 0.034, 0.9963], ["Si", 0.2911, 0.1172, 0.0034], ["Si", 0.2038, 0.3864, 0.0043], ["Si", 0.5078, 0.4739, 0.0031], ["Si", 0.3997, 0.833, 0.9929], ["Si", 0.6942, 0.898, 0.9976], ["Si", 0.6018, 0.1856, 0.0019], ["Si", 0.8945, 0.3181, 0.0058], ["Si", 0.797, 0.6061, 0.0011], ["Si", 0.1079, 0.6711, 0.9933], ["O", 0.8715, 0.7687, 0.8404], ["O", 0.3555, 0.402, 0.8516], ["O", 0.9832, 0.6633, 0.3759], ["Ba", 0.1649, 0.3305, 0.7143], ["O", 0.2907, 0.9711, 0.574], ["O", 0.4033, 0.8334, 0.4854], ["O", 0.0623, 0.4809, 0.7772], ["Ba", 0.8284, 0.7655, 0.6007], ["O", 0.6053, 0.2378, 0.4024], ["Ga", 0.8074, 0.9934, 0.7702], ["N", 0.9846, 0.9943, 0.7891], ["O", 0.5597, 0.5876, 0.8105], ["Ba", 0.455, 0.0206, 0.7273], ["Ba", 0.9445, 0.7433, 0.7237], ["O", 0.2311, 0.517, 0.6687], ["O", 0.1481, 0.1385, 0.4802], ["N", 0.5947, 0.2381, 0.5825], ["O", 0.8402, 0.9403, 0.483], ["N", 0.9804, 0.8227, 0.6625], ["Ga", 0.5765, 0.6761, 0.9384], ["O", 0.3855, 0.1233, 0.6662], ["N", 0.8598, 0.0258, 0.5891], ["O", 0.1374, 0.0488, 0.3758], ["Ga", 0.7019, 0.4122, 0.414], ["Ba", 0.8766, 0.8211, 0.9144], ["Ba", 0.6056, 0.9633, 0.5112], ["Ga", 0.5262, 0.0034, 0.9303], ["O", 0.5696, 0.773, 0.5745], ["O", 0.1628, 0.5169, 0.9791], ["O", 0.7547, 0.5804, 0.3913], ["N", 0.7349, 0.7385, 0.9735], ["Ba", 0.8621, 0.7189, 0.4455], ["Ba", 0.6197, 0.4094, 0.5212], ["N", 0.6424, 0.0489, 0.9735], ["O", 0.8497, 0.9464, 0.3771], ["Ga", 0.531, 0.4835, 0.8513], ["Ba", 0.2801, 0.6408, 0.7868], ["Ba", 0.1317, 0.089, 0.6196], ["Ba", 0.1375, 0.2954, 0.818], ["Ba", 0.8483, 0.5179, 0.8204], ["N", 0.2485, 0.2536, 0.9775], ["Ga", 0.0276, 0.8779, 0.8316], ["O", 0.7549, 0.449, 0.4606], ["O", 0.5283, 0.4999, 0.4025], ["Ba", 0.0978, 0.181, 0.9183], ["O", 0.3857, 0.1018, 0.9065], ["N", 0.4604, 0.822, 0.9475], ["O", 0.7552, 0.9474, 0.7255], ["Ba", 0.4549, 0.15, 0.8351], ["O", 0.862, 0.2936, 0.5359], ["N", 0.6082, 0.5811, 0.8949], ["O", 0.1942, 0.7914, 0.8358], ["O", 0.5537, 0.8496, 0.3768], ["Ba", 0.0264, 0.9145, 0.5296], ["O", 0.3307, 0.4603, 0.5], ["Ba", 0.0621, 0.49, 0.517], ["O", 0.9541, 0.3385, 0.8716], ["Ga", 0.1675, 0.9896, 0.7643], ["Ba", 0.8172, 0.1229, 0.8497], ["O", 0.6567, 0.0259, 0.7981], ["O", 0.9359, 0.1922, 0.9789], ["O", 0.0052, 0.2556, 0.6679], ["O", 0.0247, 0.9781, 0.9566], ["O", 0.3254, 0.9798, 0.9805], ["Ba", 0.2078, 0.9285, 0.4463], ["Ba", 0.2332, 0.7759, 0.6671], ["O", 0.072, 0.3537, 0.375], ["Ba", 0.7572, 0.3659, 0.9156], ["N", 0.2615, 0.7567, 0.3808], ["Ba", 0.3422, 0.7268, 0.5479], ["Ba", 0.425, 0.3585, 0.6328], ["Ba", 0.8854, 0.1919, 0.4652], ["Ba", 0.3755, 0.3843, 0.9225], ["O", 0.0748, 0.7258, 0.9534], ["O", 0.2193, 0.3263, 0.5932], ["O", 0.6457, 0.3287, 0.851], ["Ba", 0.3761, 0.2685, 0.4434], ["O", 0.0298, 0.6643, 0.5648], ["O", 0.6559, 0.9868, 0.8928], ["O", 0.8437, 0.2932, 0.3952], ["O", 0.8466, 0.4558, 0.9805], ["Ga", 0.7758, 0.1851, 0.5718], ["Ba", 0.3524, 0.6268, 0.4485], ["Ba", 0.839, 0.0654, 0.6663], ["O", 0.0928, 0.713, 0.4754], ["O", 0.3215, 0.4385, 0.3756], ["Ba", 0.61, 0.8063, 0.841], ["O", 0.465, 0.5657, 0.9688], ["N", 0.283, 0.1379, 0.7736], ["Ba", 0.3124, 0.207, 0.5351], ["O", 0.0339, 0.9957, 0.873], ["O", 0.5606, 0.3304, 0.9796], ["Ba", 0.043, 0.4654, 0.6227], ["O", 0.4066, 0.1325, 0.377], ["Ba", 0.2343, 0.8427, 0.907], ["N", 0.2221, 0.8368, 0.7376], ["O", 0.5303, 0.1955, 0.4912], ["Ba", 0.5163, 0.9974, 0.6093]]}, "structure_after_r2scan": {"lattice_angstrom": [[8.708, 4.354, 0.0], [-4.354, 8.708, 0.0], [0.0, 0.0, 36.743]], "sites_fractional": [["Si", 0.993, 0.998, 0.3531], ["Si", 0.2788, 0.0913, 0.351], ["Si", 0.1968, 0.3995, 0.3492], ["Si", 0.476, 0.4896, 0.3606], ["Si", 0.4027, 0.7996, 0.3557], ["Si", 0.6997, 0.899, 0.3549], ["Si", 0.5639, 0.1907, 0.3617], ["Si", 0.9217, 0.3091, 0.3573], ["Si", 0.8354, 0.6094, 0.3557], ["Si", 0.1239, 0.7079, 0.3543], ["C", 0.2453, 0.2459, 0.3229], ["C", 0.348, 0.946, 0.3246], ["C", 0.4552, 0.6449, 0.3282], ["C", 0.545, 0.3468, 0.33], ["C", 0.6445, 0.054, 0.329], ["C", 0.7564, 0.7497, 0.3268], ["C", 0.8577, 0.452, 0.3268], ["C", 0.9467, 0.1533, 0.3266], ["C", 0.0527, 0.852, 0.3248], ["C", 0.1535, 0.5543, 0.3234], ["Si", 0.0953, 0.1988, 0.2949], ["Si", 0.2001, 0.8991, 0.2952], ["Si", 0.3053, 0.6009, 0.296], ["Si", 0.4006, 0.2989, 0.2962], ["Si", 0.4989, 0.0004, 0.2966], ["Si", 0.6031, 0.6966, 0.2976], ["Si", 0.6998, 0.3998, 0.2987], ["Si", 0.7953, 0.1032, 0.2975], ["Si", 0.9023, 0.8006, 0.2959], ["Si", 0.0022, 0.5018, 0.2954], ["C", 0.15, 0.05, 0.2666], ["C", 0.45, 0.15, 0.2666], ["C", 0.35, 0.45, 0.2666], ["C", 0.65, 0.55, 0.2666], ["C", 0.55, 0.85, 0.2666], ["C", 0.85, 0.95, 0.2666], ["C", 0.75, 0.25, 0.2666], ["C", 0.05, 0.35, 0.2666], ["C", 0.95, 0.65, 0.2666], ["C", 0.25, 0.75, 0.2666], ["Si", 0.0, 0.0, 0.237], ["Si", 0.3, 0.1, 0.237], ["Si", 0.2, 0.4, 0.237], ["Si", 0.5, 0.5, 0.237], ["Si", 0.4, 0.8, 0.237], ["Si", 0.7, 0.9, 0.237], ["Si", 0.6, 0.2, 0.237], ["Si", 0.9, 0.3, 0.237], ["Si", 0.8, 0.6, 0.237], ["Si", 0.1, 0.7, 0.237], ["C", 0.25, 0.25, 0.2074], ["C", 0.35, 0.95, 0.2074], ["C", 0.45, 0.65, 0.2074], ["C", 0.55, 0.35, 0.2074], ["C", 0.65, 0.05, 0.2074], ["C", 0.75, 0.75, 0.2074], ["C", 0.85, 0.45, 0.2074], ["C", 0.95, 0.15, 0.2074], ["C", 0.05, 0.85, 0.2074], ["C", 0.15, 0.55, 0.2074], ["Si", 0.1, 0.2, 0.1778], ["Si", 0.2, 0.9, 0.1778], ["Si", 0.3, 0.6, 0.1778], ["Si", 0.4, 0.3, 0.1778], ["Si", 0.5, 1.0, 0.1778], ["Si", 0.6, 0.7, 0.1778], ["Si", 0.7, 0.4, 0.1778], ["Si", 0.8, 0.1, 0.1778], ["Si", 0.9, 0.8, 0.1778], ["Si", 1.0, 0.5, 0.1778], ["C", 0.15, 0.05, 0.1481], ["C", 0.45, 0.15, 0.1481], ["C", 0.35, 0.45, 0.1481], ["C", 0.65, 0.55, 0.1481], ["C", 0.55, 0.85, 0.1481], ["C", 0.85, 0.95, 0.1481], ["C", 0.75, 0.25, 0.1481], ["C", 0.05, 0.35, 0.1481], ["C", 0.95, 0.65, 0.1481], ["C", 0.25, 0.75, 0.1481], ["Si", 0.0, 0.0, 0.1185], ["Si", 0.3, 0.1, 0.1185], ["Si", 0.2, 0.4, 0.1185], ["Si", 0.5, 0.5, 0.1185], ["Si", 0.4, 0.8, 0.1185], ["Si", 0.7, 0.9, 0.1185], ["Si", 0.6, 0.2, 0.1185], ["Si", 0.9, 0.3, 0.1185], ["Si", 0.8, 0.6, 0.1185], ["Si", 0.1, 0.7, 0.1185], ["C", 0.25, 0.25, 0.0889], ["C", 0.35, 0.95, 0.0889], ["C", 0.45, 0.65, 0.0889], ["C", 0.55, 0.35, 0.0889], ["C", 0.65, 0.05, 0.0889], ["C", 0.75, 0.75, 0.0889], ["C", 0.85, 0.45, 0.0889], ["C", 0.95, 0.15, 0.0889], ["C", 0.05, 0.85, 0.0889], ["C", 0.15, 0.55, 0.0889], ["Si", 0.0972, 0.2007, 0.0606], ["Si", 0.1973, 0.8993, 0.0567], ["Si", 0.3023, 0.6022, 0.0576], ["Si", 0.4017, 0.2972, 0.0609], ["Si", 0.4992, 0.9979, 0.0593], ["Si", 0.5969, 0.7011, 0.0585], ["Si", 0.6991, 0.3997, 0.0607], ["Si", 0.8002, 0.0986, 0.0592], ["Si", 0.903, 0.8027, 0.0573], ["Si", 0.0003, 0.505, 0.0599], ["C", 0.14, 0.0562, 0.0297], ["C", 0.4497, 0.1494, 0.0313], ["C", 0.354, 0.4441, 0.0317], ["C", 0.6505, 0.5467, 0.0303], ["C", 0.5466, 0.8508, 0.0278], ["C", 0.8496, 0.9533, 0.0263], ["C", 0.7471, 0.2506, 0.0313], ["C", 0.0485, 0.3533, 0.0327], ["C", 0.9548, 0.6515, 0.0273], ["C", 0.253, 0.7487, 0.0231], ["Si", 0.9903, 0.0325, 0.9967], ["Si", 0.2919, 0.1158, 0.0032], ["Si", 0.2038, 0.3854, 0.0043], ["Si", 0.5068, 0.475, 0.0031], ["Si", 0.4013, 0.8316, 0.9927], ["Si", 0.695, 0.8985, 0.9977], ["Si", 0.6014, 0.1871, 0.0019], ["Si", 0.8952, 0.3168, 0.0055], ["Si", 0.7978, 0.6049, 0.0012], ["Si", 0.1091, 0.671, 0.9933], ["O", 0.8715, 0.7653, 0.8412], ["O", 0.3653, 0.3964, 0.8517], ["O", 0.9821, 0.6632, 0.3758], ["Ba", 0.1652, 0.3128, 0.7175], ["O", 0.3028, 0.9525, 0.5733], ["O", 0.4032, 0.8164, 0.4843], ["O", 0.0703, 0.4601, 0.7783], ["Ba", 0.8495, 0.7448, 0.6012], ["O", 0.6089, 0.23, 0.4026], ["Ga", 0.8178, 0.9737, 0.7703], ["N", 0.9952, 0.9798, 0.7893], ["O", 0.568, 0.5822, 0.8111], ["Ba", 0.4707, 0.9999, 0.7287], ["Ba", 0.9607, 0.7315, 0.7238], ["O", 0.2484, 0.4907, 0.6721], ["O", 0.1572, 0.1302, 0.4792], ["N", 0.6257, 0.2228, 0.5884], ["O", 0.8555, 0.9246, 0.4818], ["N", 0.0021, 0.8027, 0.6624], ["Ga", 0.5804, 0.6741, 0.9391], ["O", 0.405, 0.0879, 0.6661], ["N", 0.8847, 0.0048, 0.5896], ["O", 0.1375, 0.0479, 0.3756], ["Ga", 0.7024, 0.4053, 0.4142], ["Ba", 0.8794, 0.8176, 0.9147], ["Ba", 0.6146, 0.9363, 0.5094], ["Ga", 0.5301, 0.0039, 0.9304], ["O", 0.591, 0.759, 0.57], ["O", 0.1624, 0.5161, 0.9793], ["O", 0.7549, 0.5753, 0.3917], ["N", 0.7365, 0.7382, 0.9739], ["Ba", 0.8658, 0.6983, 0.4474], ["Ba", 0.6294, 0.3864, 0.5241], ["N", 0.6435, 0.0504, 0.9738], ["O", 0.8503, 0.9474, 0.3764], ["Ga", 0.5413, 0.4774, 0.8518], ["Ba", 0.2885, 0.6224, 0.7882], ["Ba", 0.154, 0.0596, 0.6242], ["Ba", 0.1478, 0.2788, 0.8202], ["Ba", 0.8607, 0.5121, 0.822], ["N", 0.2494, 0.2528, 0.9777], ["Ga", 0.0331, 0.8659, 0.832], ["O", 0.7521, 0.4356, 0.4614], ["O", 0.53, 0.493, 0.4025], ["Ba", 0.1072, 0.17, 0.9186], ["O", 0.3924, 0.1055, 0.9066], ["N", 0.4646, 0.8222, 0.9473], ["O", 0.7672, 0.93, 0.7253], ["Ba", 0.4679, 0.1455, 0.8359], ["O", 0.8768, 0.2678, 0.5344], ["N", 0.6085, 0.5719, 0.8964], ["O", 0.1938, 0.7696, 0.8374], ["O", 0.5541, 0.8502, 0.3763], ["Ba", 0.0374, 0.9029, 0.5306], ["O", 0.3406, 0.4454, 0.5022], ["Ba", 0.0701, 0.4726, 0.5167], ["O", 0.9624, 0.3275, 0.8741], ["Ga", 0.1813, 0.9735, 0.7659], ["Ba", 0.8267, 0.1158, 0.8488], ["O", 0.667, 0.0146, 0.7975], ["O", 0.9364, 0.19, 0.9789], ["O", 0.0129, 0.2348, 0.669], ["O", 0.0239, 0.9739, 0.9572], ["O", 0.3262, 0.9784, 0.9802], ["Ba", 0.2047, 0.915, 0.4464], ["Ba", 0.2534, 0.749, 0.6692], ["O", 0.0713, 0.354, 0.3746], ["Ba", 0.7573, 0.3515, 0.9166], ["N", 0.2612, 0.7551, 0.3803], ["Ba", 0.352, 0.7058, 0.5474], ["Ba", 0.4439, 0.3295, 0.6366], ["Ba", 0.8911, 0.1776, 0.4648], ["Ba", 0.3678, 0.3953, 0.9225], ["O", 0.0793, 0.7239, 0.953], ["O", 0.2389, 0.2951, 0.5976], ["O", 0.6592, 0.3257, 0.85], ["Ba", 0.3874, 0.2535, 0.446], ["O", 0.0502, 0.6456, 0.5656], ["O", 0.6614, 0.9862, 0.893], ["O", 0.8444, 0.2901, 0.3948], ["O", 0.847, 0.4549, 0.9804], ["Ga", 0.7997, 0.1644, 0.5727], ["Ba", 0.3451, 0.6084, 0.4484], ["Ba", 0.8419, 0.0521, 0.6642], ["O", 0.0988, 0.6884, 0.4748], ["O", 0.3221, 0.4388, 0.3755], ["Ba", 0.6106, 0.8015, 0.8416], ["O", 0.4626, 0.5702, 0.9696], ["N", 0.2944, 0.1231, 0.7756], ["Ba", 0.3127, 0.1882, 0.5362], ["O", 0.0426, 0.9868, 0.8727], ["O", 0.5591, 0.3319, 0.9794], ["Ba", 0.0625, 0.4407, 0.6239], ["O", 0.4078, 0.1323, 0.3767], ["Ba", 0.2393, 0.8361, 0.9068], ["N", 0.2347, 0.8211, 0.7389], ["O", 0.5338, 0.1738, 0.4948], ["Ba", 0.5323, 0.976, 0.6069]]}, "definitions": "The barrier for holes is the channel's valence edge less the insulator's, and that for electrons is the insulator's conduction edge less the channel's. By our own rule, the glass's valence edge passes over one filled level for every 20 anions, which in oxides usually puts it 0.2 to 0.7 eV under the highest, and with nitrogen can put it further. Its conduction edge passes over up to as many empty levels that are spread over fewer than ten atoms.", "run_times": ["r²SCAN and HSE06 on the channel's crystal in our DFT code (8 atoms): 9 s on 16 vCPUs (AMD EPYC).", "melt, quench and vibrations of the glass with PET-MAD, 6 runs (100 atoms): 781 to 1,252 s each on 4 vCPUs (Intel Xeon).", "r²SCAN relaxation of the glass in our DFT code, 5 runs (100 atoms): 362 to 1,220 s each on 16 vCPUs (AMD EPYC, Intel Xeon).", "levels of the glass in our DFT code, once with HSE06 and twice with dielectric-dependent PBE0, 5 runs (100 atoms): 340 to 682 s each on 16 vCPUs (AMD EPYC, Intel Xeon).", "r²SCAN relaxation of the glass in our DFT code, with no result: 716 s on 16 vCPUs (Intel Xeon).", "melt and quench of the insulator on the channel with PET-MAD, 10 runs (228 atoms): 716 to 1,786 s each on 16 vCPUs (AMD EPYC, Intel Xeon).", "r²SCAN relaxation of the stack in our DFT code, 10 runs (228 atoms): 194 to 569 s each on 16 vCPUs (Intel Xeon)."]}